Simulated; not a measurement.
{"formula": "C26H32N4O8Zn", "space_group": "P-1", "property": "band gap", "method": {"name": "HSE06, without phonons or spin–orbit coupling, but for the values that name the coupling", "program": "dft", "known_error": "In our tests on 150 semiconductors to which it gave 1 to 4 eV, HSE06 missed the measured gap by 0.3 eV on average, and was up to about 1 eV too narrow in ionic ones."}, "notes": ["Coordinates of k are in the reciprocal axes of the conventional cell."], "structure": {"cell": {"a": 8.346, "b": 8.918, "c": 9.899, "alpha": 67.62, "beta": 64.34, "gamma": 77.55}, "sites": [["N", "2i", 0.1267, 0.1559, 0.0273], ["N", "2i", 0.2562, 0.9481, 0.8419], ["H", "2i", 0.0164, 0.3804, 0.9312], ["H", "2i", 0.1029, 0.3761, 0.0679], ["H", "2i", 0.093, 0.4817, 0.3025], ["H", "2i", 0.1484, 0.8007, 0.7117], ["H", "2i", 0.1405, 0.085, 0.1318], ["H", "2i", 0.1417, 0.0734, 0.3505], ["H", "2i", 0.2114, 0.6004, 0.8026], ["H", "2i", 0.2646, 0.0114, 0.7287], ["H", "2i", 0.285, 0.2619, 0.7899], ["H", "2i", 0.2832, 0.7065, 0.9773], ["H", "2i", 0.349, 0.7527, 0.4164], ["H", "2i", 0.3938, 0.2283, 0.9187], ["H", "2i", 0.4266, 0.7536, 0.7744], ["H", "2i", 0.391, 0.9265, 0.9834], ["H", "2i", 0.4668, 0.2355, 0.5158], ["H", "2i", 0.5134, 0.0231, 0.7796], ["Zn", "1a", 0, 0, 0], ["C", "2i", 0.0275, 0.3088, 0.0445], ["C", "2i", 0.1271, 0.7899, 0.2813], ["C", "2i", 0.1578, 0.7168, 0.8229], ["C", "2i", 0.1863, 0.4847, 0.3505], ["C", "2i", 0.2164, 0.6319, 0.3517], ["C", "2i", 0.2448, 0.1802, 0.4238], ["C", "2i", 0.2739, 0.3427, 0.4156], ["C", "2i", 0.2916, 0.7749, 0.8565], ["C", "2i", 0.3025, 0.1765, 0.8971], ["C", "2i", 0.3348, 0.6357, 0.4149], ["C", "2i", 0.3795, 0.0125, 0.8738], ["C", "2i", 0.3973, 0.3491, 0.4731], ["C", "2i", 0.4325, 0.496, 0.4718], ["O", "2i", 0.0449, 0.7894, 0.2008], ["O", "2i", 0.1469, 0.9134, 0.3042], ["O", "2i", 0.1521, 0.186, 0.3418], ["O", "2i", 0.3039, 0.0532, 0.4968]], "relaxed_in": "r²SCAN+rVV10", "starting_structure": "a measured one from the Crystallography Open Database"}, "values": {"band_gap_eV": 3.35, "gap_type": "indirect", "valence_top_at": "zone-boundary point k = (0.5, 0, 0.5)", "conduction_bottom_at": "zone-boundary point k = (0.5, 0.5, 0.5)", "least_direct_gap_eV": 3.41, "least_direct_gap_at": "zone-boundary point k = (0.5, 0.5, 0.5)", "band_gap_with_spin_orbit_eV": 3.35}, "ground_state": {"method": "r²SCAN+rVV10", "program": "dft", "energy_above_hull_meV_per_atom": 139, "band_gap_eV": 2.17, "magnetic_order": "none"}, "notes_on_the_results": {"notes": ["Spin–orbit coupling doesn't change the gap in r²SCAN on this structure, and so is taken not to change HSE06's.", "The remaining notes are on the crystal's structure and ground state.", "Its volume ends 6% smaller than in the measured structure from which it began. The calculation leaves out thermal and zero-point expansion."]}, "run_times": {"this_property": ["HSE06 single point with band energies (71 atoms, 18 k-points, bands at 6 k-points): 41 s on 32 vCPUs (AMD EPYC).", "r²SCAN single point, 2 runs (71 atoms): 11 s (18 k-points) and 26 s (72 k-points) on 16 vCPUs (AMD EPYC).", "r²SCAN single point with band energies, 3 runs (71 atoms, 18 k-points): from 17 s (bands at 15 k-points) to 44 s (bands at 98 k-points) on 16 vCPUs (AMD EPYC), summing to 79 s.", "r²SCAN+SOC single point with band energies (71 atoms, 18 k-points, with a search for the band edges over many further k-points): 34 s on 16 vCPUs (AMD EPYC).", "Together these used 62 vCPU-minutes.", "Of these, the runs added for a study of the band edges with spin–orbit coupling (methods run: r²SCAN, r²SCAN+SOC) used 40 vCPU-minutes.", "A calculation may also rest on runs that weren't added for it."]}}